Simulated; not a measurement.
{"formula": "Rh2Ir", "space_group": "P-3m1", "property": "orbital make-up of the electronic states", "method": {"name": "r²SCAN, with Löwdin's projections of the states", "program": "our DFT code", "known_error": "In our tests on 61 crystals, our DFT code and VASP agreed within 0.05 eV on a centre and 1 point on a share nine times in ten, but another choice of orbitals often changes a share by 10 to 60% of itself, and typically moves a centre by 0.1 eV, or by 0.3 for an early metal's d and 0.7 for a metal's p."}, "notes": ["Our DFT code projects the states on free atoms' orbitals, made orthogonal by Löwdin's method, and our own script averages over energy, so counts and shares are approximate.", "A shell's centre is the mean energy of the middle 80% of its filled states, over all its element's atoms, and its marks are the means around their 10% and 90% points. Its count includes its share of the bonds, so a formally empty shell has one too.", "Energies are from the Fermi level, and states are counted down to −12 eV. A shell may have gaps between its marks, so its centre is a mean and needn't be a level. Weight in a distant band can pull a mark far out, and the centre too.", "Densities of states are of both spins, and are converged to about 5%, except beside narrow peaks and in dips. Those at the Fermi level are averaged over about 0.1 eV, so beside a steep edge they take in its tail.", "The rest of the states lies in shells that aren't named, such as most elements' outer s, or in no orbital, as between the atoms. Most metals' empty p shells aren't projected on, so their neighbours' counts and shares take in part of that weight.", "These states are calculated without spin–orbit coupling, which would split Ir 5d."], "caution": "The crystal's structure or ground state is in some doubt; see the notes after the results.", "structure": {"cell": {"a": 2.697, "c": 6.609}, "sites": [["Rh", "2d", "1/3", "2/3", 0.3325], ["Ir", "1a", 0, 0, 0]], "relaxed_in": "r²SCAN", "starting_structure": "a calculated one from the Alexandria database"}, "values": {"filled_shells": {"Rh 4d": {"electrons_per_atom": 8.1, "centre_eV": -3.18, "lower_mark_eV": -5.8, "upper_mark_eV": -0.8}, "Ir 5d": {"electrons_per_atom": 7.8, "centre_eV": -3.87, "lower_mark_eV": -6.5, "upper_mark_eV": -0.9}}, "states_at_the_fermi_level_per_eV_per_atom": 1.05, "mean_states_per_eV_per_atom_in_ranges_from_the_fermi_level": {"−1.5 to 0 eV": 1.14, "−0.3 to 0 eV": 1.08, "0 to 0.3 eV": 1.19, "0 to 1.5 eV": 1.07}, "shares_at_the_fermi_level_percent": {"Rh 4d": 67, "Ir 5d": 28, "the rest": 5}, "states_at_the_fermi_level_per_eV_per_atom_of_its_element": {"Rh 4d": 1.07, "Ir 5d": 0.87}}, "ground_state": {"method": "r²SCAN", "program": "our DFT code", "energy_above_hull_meV_per_atom": 9, "magnetic_order": "none"}, "notes_on_the_results": {"notes": ["Within 1.5 eV of the Fermi level the density of states, per eV and atom and averaged over about 0.1 eV, is highest (1.80) at +0.55 eV. Within 1.5 eV of the Fermi level it is lowest (0.25) at the upper end of that range.", "The remaining notes are on the crystal's structure and ground state.", "The crystal lies 9 meV per atom above another structure of this formula, one from Alexandria in space group Immm."]}, "run_times": {"this_property": ["Our DFT code, r²SCAN single point with density of states (3 atoms, 1,350 k-points, 7,840-point k-mesh for the density of states): 26 s on 4 vCPUs (Intel Xeon)."]}}